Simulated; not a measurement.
{"formula": "FeCoRhPt", "space_group": "I-4m2", "property": "magnetocrystalline anisotropy and orbital moments", "method": {"name": "r²SCAN with spin–orbit coupling, in the projected form, by second variation, summed by tetrahedra", "program": "dft", "known_error": "On 20 ferromagnetic metals in our tests, given their measured structures and orders, it had the measured easy direction for 16 and the anisotropy constant within a factor of two for 10, but another order can reverse its sign. r²SCAN has no unique form for spins that can tilt. On 60 random magnets with small cells, in the DFT code but with smearing, older PAW data and coarser k-meshes, the spin–orbit part in its multicollinear form, which we trust less, differed from the projected form's by a median of 21%, and had the other sign for 6. In the projected form, second variation came within 10% of self-consistent runs for 56 of the 58 of those that had both."}, "notes": ["The anisotropy field is 2K/M, the magnetic hardness is √(K/μ₀M²), and the bound on the energy product is for a coercivity as large as that field.", "With so heavy an element, second variation can be a third off a self-consistent result.", "The anisotropy is for 0 K, and includes the dipolar energy. We haven't tested the orbital moments against measurements.", "The remaining notes are on the crystal's structure and ground state.", "r²SCAN puts the magnetic metals Cr, Fe and Co too low in energy beside many of their compounds, so one that has been made can seem unstable, most of all where that element is among its competing phases.", "The magnetic orders were compared without spin–orbit coupling, which is strong on Rh, and can change which is lowest.", "r²SCAN can give a metal moments that are too large, or that the real one lacks, and can choose the wrong order."], "values": {"anisotropy_constant_MJ_per_m3": 4.5, "anisotropy_energy_meV_per_magnetic_atom": 0.75, "easy_axis": "c", "direction_is_clear_of_the_k_point_error": true, "anisotropy_field_T": 7.8, "magnetic_hardness_parameter": 1.64, "bound_on_the_energy_product_kJ_per_m3": 417, "spin_magnetisation_T": 1.45, "orbital_moments_μB": {"spins along c": {"Fe": 0.058, "Co": 0.076, "Rh": 0.033, "Pt": 0.088}, "spins along a": {"Fe": 0.068, "Co": 0.083, "Rh": 0.046, "Pt": 0.105}}}, "structure": {"cell": {"a": 3.866, "c": 7.145}, "sites": [["Fe", "2a", 0, 0, 0], ["Co", "2b", 0, 0, 0.5], ["Rh", "2c", 0, 0.5, 0.25], ["Pt", "2d", 0, 0.5, 0.75]], "relaxed_in": "r²SCAN", "starting_structure": "a calculated one from the Alexandria database"}, "ground_state": {"method": "r²SCAN", "program": "dft", "energy_above_hull_meV_per_atom": 32, "magnetic_order": "ferromagnetic"}, "notes_on_the_results": {"notes": ["Spin–orbit coupling is added to the collinear state by second variation. In r²SCAN the spin moments within atomic spheres are Fe 3.34, Co 2.26, Rh 0.85, Pt 0.43 μB. The magnetic atoms are taken to be those of Fe and Co.", "The easy axis is c. Spins at right angles to it, along a, cost 0.75 meV per magnetic atom more, so K = 4.50 MJ/m³, to within about 0.17 from the k-points and how they are summed.", "In meV per magnetic atom, the energy along a less that along c is made of +0.78 from spin–orbit coupling in second variation with smearing, −0.01 from removing the smearing and −0.02 from the dipolar fields between the atoms (without a sample's shape). Half the change in each element's spin–orbit energy is Fe −0.26, Co −0.14, Rh +0.29, Pt +0.81. That splits what two elements cause together equally between them, and would add up to the first part if second order were exact.", "Orbital moments are means over a site's atoms, projected on orthogonalised (Löwdin) atomic orbitals, in second variation, and positive where parallel to the atom's spin.", "The dipolar part is summed over the spin density of the run without spin–orbit coupling. It leaves out each atom's field on itself, taking an atom to be all the points that lie nearest to it.", "In its projected form, r²SCAN sees the spin density only along the direction that is being tested, so a tilt of the spins away from that direction has no exchange field.", "The finest k-mesh has 6,912 points. The directions' energies are summed on it by tetrahedra, which have no smearing but converge more slowly with the k-mesh. The density, the spin and orbital moments and the elements' shares have a Gaussian smearing of 0.1 eV. The PAW data and the cutoff, of 627 eV, are the defaults of the DFT code."]}, "run_times": {"this_property": ["r²SCAN single point (4 atoms, 864 k-points, spin-polarised): 44 s on 4 vCPUs (Intel Xeon).", "NumPy and SciPy, dipolar sum over the spin density: 2 s on 4 vCPUs (Intel Xeon).", "r²SCAN single point with force-theorem magnetic anisotropy, continued from the converged state (4 atoms, 864 k-points, 6,912-point k-mesh for the non-self-consistent bands, spin-polarised): 4.6 min on 4 vCPUs (Intel Xeon).", "Together these used 21 vCPU-minutes."]}}